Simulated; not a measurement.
{"formula": "KAuS2", "space_group": "P4/mbm", "property": "effective masses", "method": {"name": "r²SCAN+rVV10 without spin–orbit coupling or phonons, as the bare bands' conductivity masses, averaged over each edge's carriers at 300 K", "program": "The DFT code and BoltzTraP2 26.3.1", "known_error": "In our tests against HSE06 with spin–orbit coupling, r²SCAN's mean masses were 8% off for the electrons of 12 semiconductors and 13% off for the holes of nine, which were mostly too light."}, "notes": ["A carrier's mass is the harmonic mean over directions.", "The distance to the next band is the least at one k-point, among the states within 0.1 eV of the edge.", "Spin–orbit coupling on its heavy atoms can change the masses markedly.", "Coordinates of k are in the reciprocal axes of the conventional cell.", "The remaining notes are on the crystal's structure and ground state.", "The gap in r²SCAN+rVV10 is typically 20 to 30% too narrow, by our tests."], "values": {"electron_mass_mₑ": 0.71, "electron_masses_by_direction_mₑ": {"in the ab plane": 2.8, "along c": 0.29}, "electron_density_of_states_mass_mₑ": 3.0, "effective_density_of_conduction_states_at_300_K_per_cm3": 1.3e+20, "conduction_bottom_at": "near k = (0.46, 0.46, 0.23)", "distance_to_the_next_conduction_band_eV": 0.0, "hole_mass_mₑ": 2.0, "hole_masses_by_direction_mₑ": {"in the ab plane": 1.8, "along c": 2.8}, "hole_density_of_states_mass_mₑ": 2.1, "effective_density_of_valence_states_at_300_K_per_cm3": 7.8e+19, "valence_top_at": "Γ", "distance_to_the_next_valence_band_eV": 0.59}, "structure": {"cell": {"a": 7.405, "c": 3.501}, "sites": [["K", "2a", 0, 0, 0], ["Au", "2d", 0, 0.5, 0], ["S", "4h", 0.1517, 0.6517, 0.5]], "relaxed_in": "r²SCAN+rVV10", "starting_structure": "a calculated one, made by putting other elements into a structure from the Materials Project or the Crystallography Open Database and relaxing it with the learned potential PET-OMat"}, "ground_state": {"method": "r²SCAN+rVV10", "program": "dft", "energy_above_hull_meV_per_atom": 0, "magnetic_order": "none"}, "notes_on_the_results": {"notes": ["Two bands meet at the conduction bottom, to within 5 meV."]}, "run_times": {"this_property": ["r²SCAN+rVV10 single point with band energies, 2 runs (8 atoms, 63 k-points): 7 s (bands at 1 k-point) and 8 s (bands at 42 k-points) on 4 vCPUs.", "r²SCAN+rVV10 single point with band energies, 5 runs (8 atoms, 63 k-points): from 7 s (bands at 247 k-points) to 12 s (bands at 320 k-points) on 16 vCPUs (AMD EPYC), summing to 47 s.", "BoltzTraP2, band interpolation and Boltzmann transport (8 atoms, 4 bands, 713 irreducible k-points): 17 s on 4 vCPUs (Intel Xeon).", "Together these used 15 vCPU-minutes."]}}